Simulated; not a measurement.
{"formula": "Sc3Zr2Co2", "space_group": "C2/m", "property": "surface energy and work function", "of": {"face": "(1 0 0)", "terminations": ["Sc, with Sc at 1.18 Å and Zr at 1.66 Å beneath it as cut", "Sc, with Zr at 0.49 Å beneath it as cut"]}, "method": {"name": "r²SCAN on a slab", "program": "dft", "known_error": "In our r²SCAN tests on four faces of Fe and Ni, work functions were 0.25 to 1.0 eV too low, and Fe's mean surface energy matched measurement; other magnets' are untested."}, "notes": ["The surface stress is rough: in our test on one face of a metal, it went from 0.8 to 1.9 N/m with the mesh and the thickness.", "The moments are sizes, for each element's outermost atoms, however deep those lie. Each is within a sphere whose radius is about 0.4 of its atom's shortest bond, so a change in that bond at the face changes the value by that alone.", "The cut breaks 25.7 Sc–Zr (3.29 to 3.37 Å), 7.3 Sc–Co (2.68 Å) and 7.3 Sc–Sc (3.24 to 3.30 Å) bonds per nm², for the two new faces together.", "The slab's two sides differ, so its energy and stress are their means, and any pair of numbers is in the order of the terminations.", "The slab is bare and stoichiometric. A learned potential (PET-OMat) chose its cut and starting positions, from which r²SCAN relaxed it, with its middle held. A reconstruction may have been missed, and no other thickness was tried.", "The remaining notes are on the crystal's structure and ground state.", "r²SCAN puts the magnetic metals Cr, Fe and Co too low in energy beside many of their compounds, so one that has been made can seem unstable, most of all where that element is among its competing phases.", "r²SCAN can give a metal moments that are too large, or that the real one lacks, and can choose the wrong order."], "caution": "Some of these results are doubtful; see the notes after them.", "structure": {"cell": {"a": 11.129, "b": 3.246, "c": 8.389, "beta": 115.19}, "sites": [["Sc", "2a", 0, 0, 0], ["Sc", "4i", 0.1167, 0, 0.433], ["Zr", "4i", 0.3347, 0, 0.1846], ["Co", "4i", 0.3195, 0, 0.7648]], "relaxed_in": "r²SCAN", "starting_structure": "a calculated one from the Alexandria database", "slab": {"atoms": 42, "thickness_A": 15.1, "surface_cell": {"a": 3.25, "b": 16.78, "gamma": 90.0}}}, "values": {"mean_surface_energy_J_per_m2": 1.38, "work_function_eV": [3.15, 3.6], "mean_tensile_surface_stress_averaged_over_directions_N_per_m": 0.9, "outer_atoms_move_out_from_slab_middle_A": [{"Sc": -0.23}, {"Sc": -0.05}], "moment_within_spheres_of_topmost_atoms_μB": [{"Co": 0.35}, {"Co": 1.01}], "their_moment_within_spheres_in_the_crystal_μB": [{"Co": 0.77}, {"Co": 0.77}]}, "ground_state": {"method": "r²SCAN", "program": "dft", "energy_above_hull_meV_per_atom": 61, "magnetic_order": "antiferromagnetic"}, "notes_on_the_results": {"notes": ["The slab was started in the crystal's magnetic order, and no other was tried, but the spins of some Co atoms near a face turned over.", "The final run, on a finer mesh than the relaxation's, leaves forces of up to 0.14 eV/Å, so the moves are rough.", "Another cut of this face gives 1.36 J/m²."]}, "run_times": {"this_property": ["The learned potential PET-OMat, first guess at the structure, which DFT may not use (14 atoms): 7 s on 4 vCPUs (Intel Xeon).", "The learned potential PET-OMat, screening and relaxations of candidate slabs, 4 runs: from 35 s (at most 96 atoms, 1 face) to 5.3 min (at most 96 atoms, 14 faces) on 16 vCPUs (AMD EPYC), summing to 7.3 min.", "r²SCAN relaxation in a fixed cell, 4 runs (spin-polarised, cell with vacuum): from 88 s (28 atoms, 36 k-points, 6 steps) to 12 min (42 atoms, 36 k-points, 5 steps) on 16 vCPUs (Intel Xeon), summing to 28 min.", "r²SCAN single point, 7 runs (spin-polarised): from 2.5 min (14 atoms, 850 k-points) to 13 min (42 atoms, 68 k-points, cell with vacuum) on 16 vCPUs (Intel Xeon), summing to 38 min.", "Together these used 20 vCPU-hours.", "These runs were for 4 cuts of its faces together."]}}